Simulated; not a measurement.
{"formula": "Cs2CrCl4", "space_group": "Cmce", "property": "magnetocrystalline anisotropy and orbital moments", "method": {"name": "r²SCAN with spin–orbit coupling, in the projected form, by second variation, without the spins' canting", "program": "dft", "known_error": "Our tests hardly cover such a crystal, and so don't give its error. r²SCAN has no unique form for spins that can tilt. On 60 random magnets with small cells, in the DFT code but with older PAW data and coarser k-meshes, the spin–orbit part in its multicollinear form, which we trust less, differed from the projected form's by a median of 21%, and had the other sign for 6."}, "notes": ["These values belong to the calculated collinear order, which may well not be the real one, and another order would have others.", "The anisotropy is for 0 K, and includes the dipolar energy. We haven't tested the orbital moments against measurements.", "The remaining notes are on the crystal's structure and ground state.", "In our tests on five chlorides and bromides, the gap in r²SCAN with a U was up to 1.5 eV too narrow.", "r²SCAN+U+rVV10 can choose the wrong magnetic order, or give one to a crystal that really has none."], "caution": "Some of these results are doubtful; see the notes after them.", "values": {"anisotropy_constant_MJ_per_m3": 0.0, "anisotropy_energy_meV_per_magnetic_atom": 0.0, "hard_axis": "a", "direction_is_clear_of_the_known_error": false, "spin_magnetisation_T": 0.21, "orbital_moments_μB": {"spins along c": {"Cr": -0.018}, "spins along b": {"Cr": -0.018}}}, "structure": {"cell": {"a": 16.445, "b": 7.291, "c": 7.291}, "sites": [["Cs", "8d", 0.358, 0, 0], ["Cr", "4a", 0, 0, 0], ["Cl", "8d", 0.148, 0, 0], ["Cl", "8f", 0, 0.2325, 0.2325]], "relaxed_in": "r²SCAN+U+rVV10 (U = 1 eV on Cr)", "starting_structure": "a guess, made by putting other elements into another crystal's structure, and relaxing or resizing it with learned potentials"}, "ground_state": {"method": "r²SCAN+U+rVV10", "program": "dft", "energy_above_hull_meV_per_atom": 0, "magnetic_order": "ferromagnetic", "kind_of_order_is_decided_in_this_method": false}, "notes_on_the_results": {"notes": ["These values may be far off, even in sign, since it is an insulator whose Cr has 4 of one spin's d orbitals, and none of the other's, over 80% full.", "Spin–orbit coupling is added to the collinear state by second variation. In r²SCAN the spin moments within atomic spheres are Cr 3.45 μB. This calculation leaves out the U, so its moments and gap differ from the ground state's. Without spin–orbit coupling, and on a rough k-mesh, the gap is about 1.2 eV.", "The easiest direction comes out as c. Spins along b cost 0.0000 meV per magnetic atom more, and along a, the hardest, 0.1715. The barrier between the first two is K = 0.0000 MJ/m³. K is less than semilocal functionals usually miss by in an insulator, so which direction is easier isn't settled.", "In meV per magnetic atom, the energy along b less that along c is made of +0.0000 from spin–orbit coupling in second variation and +0.0000 from the dipolar fields between the atoms (without a sample's shape). Half the change in each element's spin–orbit energy is Cs +0.0000, Cr +0.0000, Cl +0.0000. That splits what two elements cause together equally between them, and would add up to the first part if second order were exact.", "Orbital moments are means over a site's atoms, projected on orthogonalised (Löwdin) atomic orbitals, in second variation, and positive where parallel to the atom's spin.", "The anisotropy field 2|K|/M would be 0.0002 T and the hardness 0.02, but no field, magnetic hardness or energy product is given as a value, since K's sign isn't settled.", "The dipolar part is summed over the spin density of the run without spin–orbit coupling. It leaves out each atom's field on itself, taking an atom to be all the points that lie nearest to it.", "In its projected form, r²SCAN sees the spin density only along the direction that is being tested, so a tilt of the spins away from that direction has no exchange field. Symmetry lets the spins cant when they lie along some of these directions. The projected form leaves out the energy of that canting, which can exceed the whole anisotropy, and reverse its sign. Second variation in the multicollinear form, which includes canting but can also give an ion a false anisotropy, above all one of spin ½, would make the whole energy along b less that along c +0.0000 meV per magnetic atom, in place of +0.0000.", "The finest k-mesh has 288 points, with a smearing of 0.05 eV. The directions are compared by their free energies at that smearing. The PAW data and the cutoff, of 528 eV, are the defaults of the DFT code.", "The remaining notes are on the crystal's structure and ground state.", "The magnetic order is undecided, since the lowest states are too close to rank with confidence."]}, "run_times": {"this_property": ["r²SCAN single point (14 atoms, 36 k-points, spin-polarised): 13 s on 4 vCPUs (Intel Xeon).", "NumPy and SciPy, dipolar sum over the spin density: 12 s on 4 vCPUs (Intel Xeon).", "r²SCAN single point with force-theorem magnetic anisotropy, continued from the converged state, 3 runs (14 atoms, 36 k-points, spin-polarised): from 37 s to 2.8 min (288-point k-mesh for the non-self-consistent bands) on 4 vCPUs (Intel Xeon), summing to 5.5 min.", "Together these used 23 vCPU-minutes."]}}